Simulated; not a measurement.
{"formula": "CoSbS", "space_group": "P2_13", "property": "Mössbauer parameters", "of": {"nucleus": "121Sb"}, "method": {"name": "r²SCAN", "program": "dft", "known_error": "In our tests its isomer shifts missed 16 measured ones by 0.5 mm/s on average, and its quadrupole couplings missed 83 measured ones of various elements, three of them Sb's, by 10% in the median."}, "notes": ["The parameters are for atoms at rest. Velocities are for the γ ray of 37.13 keV. The coupling is eQVzz, for the ground level's tabulated quadrupole moment Q of −543 mb (Stone, IAEA, INDC(NDS)-0833, 2021).", "The isomer shift is against InSb, from the density at the nucleus by a straight line that is fitted to the measured shifts of 16 sites. In our tests that line put InSb itself at +0.47 mm/s, and not at zero. How well it ranks similar crystals hasn't been tested.", "Spin–orbit coupling is left out, which can move the gradients at and beside Sb. In our tests it moved some heavy elements' by next to nothing, and Bi's in Bi₂Se₃ by over half.", "The remaining notes are on the crystal's structure and ground state.", "A real form can lie above another if it is made at high pressure or temperature. DFT can also misrank two forms, as r²SCAN puts rutile above anatase, and hcp Co above bcc."], "caution": "The crystal's structure or ground state is in some doubt; see the notes after the results.", "structure": {"cell": {"a": 5.832}, "sites": [["Co", "4a", 0.017, 0.017, 0.017], ["Sb", "4a", 0.3734, 0.3734, 0.3734], ["S", "4a", 0.6216, 0.6216, 0.6216]], "relaxed_in": "r²SCAN", "starting_structure": "a calculated one from the Materials Project"}, "values": {"sites": {"Sb": {"isomer_shift_mm_per_s": -0.96, "quadrupole_coupling_mm_per_s": -18.1, "Vzz_1e21_V_per_m2": 41.3, "asymmetry": 0, "Vzz_axis": "along ⟨111⟩ (towards a neighbouring S)"}}}, "ground_state": {"method": "r²SCAN", "program": "dft", "energy_above_hull_meV_per_atom": 21, "magnetic_order": "none"}, "notes_on_the_results": {"notes": ["By Löwdin's projections, Sb's valence shell holds 1.71 s and 3.08 p electrons, of which the p orbital along the axis of Vzz holds 0.76 electrons, and the two across it 1.16 each on average. These counts move charge from anions to cations, so they compare only between sites with like neighbours, and to about 0.03 electron. In our tests such counts followed large changes of a gradient, but not always those of about 10%. In a few test crystals an s electron was worth about −19 mm/s of shift, and a p electron +1.", "The remaining notes are on the crystal's structure and ground state.", "The crystal lies 21 meV per atom above another structure of this formula, a measured one (COD 9004094) in space group Pbca.", "Without spin–orbit coupling, a narrow gap in r²SCAN of a compound of Sb, Te, Hg or Tl can be too wide as well as too narrow."]}, "run_times": {"this_property": ["r²SCAN single point with electric field gradients (12 atoms, 250 k-points): 12 s on 4 vCPUs (AMD EPYC).", "r²SCAN single point (12 atoms, 250 k-points): 14 s on 4 vCPUs (AMD EPYC).", "Together these used 1.7 vCPU-minutes."]}}